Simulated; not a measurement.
{"formula": "K2PaS3", "space_group": "C2/m", "property": "band gap", "method": {"name": "HSE06, without phonons or spin–orbit coupling", "program": "dft", "known_error": "We have no test on such magnets, and in our tests on four magnetic dioxides of actinides HSE06 missed the measured gap by 0.3 eV on average."}, "notes": ["Spin–orbit coupling, which is left out, splits a partly filled f shell, and may change this gap markedly.", "Coordinates of k are in the reciprocal axes of the conventional cell.", "The remaining notes are on the crystal's structure and ground state.", "Few compounds of Pa have been made, so a missing competing phase is likelier than usual.", "A partly filled 5f shell has several states in r²SCAN, and a calculation can end in one that is up to 0.1 eV per atom above the lowest, with another gap and another ranking of the magnetic orders.", "r²SCAN puts the filled 5f levels of protactinium too high and the empty ones too low, so the real gap may be much wider than r²SCAN's.", "r²SCAN+rVV10 can choose the wrong magnetic order, or give one to a crystal that really has none."], "caution": "The crystal's structure or ground state is in some doubt; see the notes after the results.", "values": {"band_gap_eV": 2.38, "gap_type": "direct", "valence_top_at": "zone-boundary point k = (0, 1, 0)", "conduction_bottom_at": "zone-boundary point k = (0, 1, 0)", "least_direct_gap_eV": 2.38, "band_gap_with_spin_orbit_eV": null}, "structure": {"cell": {"a": 7.303, "b": 12.626, "c": 7.645, "beta": 108.71}, "sites": [["K", "2a", 0, 0, 0], ["K", "2d", 0, 0.5, 0.5], ["K", "4g", 0, 0.3449, 0], ["Pa", "4h", 0, 0.1678, 0.5], ["S", "4i", 0.2012, 0, 0.7082], ["S", "8j", 0.2431, 0.1853, 0.2885]], "relaxed_in": "r²SCAN+rVV10", "starting_structure": "a calculated one from the Alexandria database"}, "ground_state": {"method": "r²SCAN+rVV10", "program": "dft", "energy_above_hull_meV_per_atom": 0, "band_gap_eV": 0.86, "band_gap_with_spin_orbit_eV": 0.67, "magnetic_order": "antiferromagnetic"}, "notes_on_the_results": {"notes": ["HSE06 with spin–orbit coupling isn't set up here for magnets. The change that the coupling makes in r²SCAN+rVV10 would leave a gap of 2.19 eV, but what it does to this partly filled shell there needn't hold in HSE06.", "The remaining notes are on the crystal's structure and ground state.", "The ground state's moments on protactinium are the spins alone, without the orbital moments that spin–orbit coupling brings. The real moments on protactinium, and their order, may be quite different, or they may vanish."]}, "run_times": {"this_property": ["HSE06 single point with band energies, 2 runs (12 atoms, 3×3×3 k-mesh, bands at 6 k-points, spin-polarised): 4.8 to 5.7 min each on 16 vCPUs (Intel Xeon).", "PBEsol+U single point, 3 runs (12 atoms, 8 k-points, spin-polarised): 23 s to 2.2 min each on 4 vCPUs (Intel Xeon), summing to 3.5 min.", "PBEsol+U search for the lowest filling of the orbitals (12 atoms, 8 k-points, spin-polarised, light settings): 4.5 min on 4 vCPUs (Intel Xeon).", "Together these used 3.3 vCPU-hours."]}}